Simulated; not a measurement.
{"material": "amorphous Si₆₂Al₁₈P₁₃Mg₇ oxide", "family": "silicate glasses and oxynitrides", "design": {"base": "Si", "second": "Al", "second_percent": 18, "third": "Mg", "third_percent": 7, "fourth": "P", "fourth_percent": 13, "nitrogen": 0}, "nominal_atomic_percent": {"Al": 6.2, "Mg": 2.41, "O": 65.58, "P": 4.48, "Si": 21.34}, "method": "One cell of this glass, which learned potentials quenched from the melt and DFT then relaxed. One cell's values scatter about the glass's. Springs kept the hot anions from pairing. So fast a quench leaves more disorder than a real glass has, and the composition may really crystallise or unmix. VASP then calculated the cells in r²SCAN+rVV10 at one k-point, without spin. A cell counts as relaxed if no force is over 0.15 eV/Å. A learned potential proposes how the ions follow a strain or a field, and directions in which it slides are pinned. That can leave one cell's modulus a fifth too high. The moduli are Voigt's averages, an upper bound. Neighbours are counted within 1.32 times the cation's usual distance to its three nearest anions, and their means are over the cations. The mean bond length averages each kind of bond's median. The formation energy is from the elements' crystals and molecules, whose runs had their own cutoff and k-meshes, with no correction. The electrons' responses are plain r²SCAN's. The spectrum is of independent electrons on a finer mesh, with the empty bands raised by HSE06's shift. Tauc's line is fitted where α is 30,000 to 200,000 per cm, and no gap is given where it ends well below the cells' lowest transitions. The index is at 633 nm, from ε∞ in a finite field, with that spectrum's dispersion.", "check_against_measurements": {"summary": "Against measurements on dense films and bulk glasses of oxides and oxynitrides, this method's mean error, and its root-mean-square error in a change, were: density 1% low and 5% (45 cases); Young's modulus 18% low and 21% (29 cases); index 1% high and 3% (34 cases); dielectric constant κ 3% low and 37% (76 cases); Tauc gap 13% low and 23% (31 cases, and 1 with no value). Over amorphous materials of all sorts, they were 1% high and 2% for 50 bond lengths, and 1% high and 13% for 53 coordination numbers. No formation energy or thermal conductivity was compared.", "properties": {"density": {"bar": "met", "least_change_taken_as_resolved": "12%"}, "Young's modulus": {"bar": "missed, with an error in a change of 21% (23% among films), against a bar of 11% and 64% for predicting no change", "least_change_taken_as_resolved": "26%"}, "refractive index": {"bar": "missed, with an error in a change of 4.1% among films, against a bar of 3.5% and 19% for predicting no change", "least_change_taken_as_resolved": "7%"}, "dielectric constant κ": {"bar": "missed, with an error in a change of 37% (45% among films), against a bar of 15% and 90% for predicting no change", "least_change_taken_as_resolved": "57%"}, "Tauc gap": {"bar": "missed, with an error in a change of 23%, against a bar of 9% and 39% for predicting no change", "least_change_taken_as_resolved": "26%"}, "mean bond length": {"bar": "missed, with an error in a change of 2.7% among films, against a bar of 2% and 22% for predicting no change", "least_change_taken_as_resolved": "4%"}, "mean coordination number": {"bar": "missed, with an error in a change of 13% (15% among films), against a bar of 10% and 69% for predicting no change", "least_change_taken_as_resolved": "17%"}}}, "atoms_in_the_cell": {"Al": 5, "Mg": 3, "O": 65, "P": 5, "Si": 21}, "density_g_per_cm3": 2.298, "youngs_modulus_gpa": 68.466, "mean_coordination": 4.029, "mean_bond_length_angstrom": 1.654, "formation_energy_ev_per_atom": -2.926, "static_dielectric_constant": 4.172, "refractive_index": 1.478, "tauc_gap_ev": 7.044, "bulk_modulus_gpa": 46.879, "shear_modulus_gpa": 27.243, "electronic_dielectric_constant": 2.162, "hse06_gap_between_levels_at_gamma_ev": 6.369, "failures": [], "structure_from_the_learned_potential": {"cubic_cell_side_angstrom": 11.286, "positions_angstrom": {"Al": [[7.29, 5.244, 5.074], [0.361, 9.855, 2.43], [5.627, 5.945, 9.426], [2.404, 7.706, 1.222], [6.477, 8.944, 2.116]], "Mg": [[3.961, 10.222, 9.117], [3.785, 9.332, 6.314], [6.351, 2.85, 10.95]], "O": [[7.5, 4.252, 3.618], [0.636, 8.91, 6.343], [10.484, 9.873, 1.192], [6.274, 6.436, 4.328], [8.878, 5.86, 5.748], [6.984, 8.13, 5.859], [1.127, 5.826, 3.937], [6.562, 7.405, 9.194], [5.478, 0.839, 4.071], [6.171, 10.414, 1.119], [0.782, 1.151, 5.622], [3.193, 0.098, 11.076], [4.497, 7.738, 5.522], [9.413, 9.27, 5.934], [1.584, 3.556, 5.078], [0.207, 11.073, 7.858], [2.252, 6.937, 8.564], [8.273, 10.113, 11.06], [4.497, 5.716, 8.111], [3.504, 10.429, 4.765], [4.861, 5.799, 10.948], [9.439, 5.248, 10.905], [1.571, 10.937, 1.736], [3.514, 6.563, 1.806], [3.264, 9.257, 0.978], [8.063, 5.781, 1.75], [5.896, 7.606, 1.238], [10.629, 7.62, 4.327], [6.736, 4.556, 6.543], [7.771, 2.592, 7.921], [6.026, 9.974, 9.967], [2.521, 5.718, 6.266], [2.599, 9.971, 7.735], [7.266, 10.649, 5.484], [3.979, 0.922, 8.89], [9.274, 7.714, 0.28], [1.1, 8.102, 2.444], [6.623, 4.428, 9.342], [8.199, 9.045, 2.244], [7.688, 9.496, 7.912], [0.399, 2.417, 7.845], [1.532, 7.373, 11.081], [9.508, 4.97, 8.09], [5.835, 8.857, 3.736], [0.029, 3.95, 9.82], [5.693, 5.074, 2.057], [2.239, 4.277, 8.409], [9.639, 1.077, 6.744], [9.489, 3.509, 6.062], [5.127, 2.975, 7.846], [3.948, 0.089, 2.193], [11.194, 10.117, 4.062], [6.875, 0.927, 10.747], [1.962, 2.182, 10.0], [7.457, 1.904, 5.434], [4.46, 2.546, 11.02], [7.359, 3.415, 1.223], [0.656, 8.914, 9.094], [10.604, 6.183, 1.996], [5.036, 9.203, 7.874], [5.385, 0.655, 6.679], [11.249, 5.267, 6.301], [11.058, 6.545, 9.287], [3.054, 1.956, 6.621], [2.914, 1.603, 4.011]], "P": [[9.769, 4.952, 6.555], [5.816, 7.799, 4.839], [7.149, 4.563, 2.156], [6.853, 10.764, 11.089], [2.974, 10.727, 1.212]], "Si": [[6.561, 3.723, 7.887], [1.358, 5.109, 5.361], [6.386, 0.687, 5.381], [10.317, 5.176, 9.561], [1.086, 7.434, 9.569], [4.379, 1.641, 7.457], [9.079, 9.203, 0.924], [3.44, 1.623, 10.328], [4.972, 6.307, 1.17], [6.378, 8.891, 8.68], [1.204, 3.205, 9.005], [9.372, 6.245, 0.909], [2.946, 5.654, 7.854], [10.796, 9.023, 5.157], [3.935, 0.331, 3.85], [1.028, 9.695, 7.73], [8.554, 2.232, 6.563], [0.189, 6.895, 3.167], [11.238, 1.107, 7.01], [7.876, 9.416, 6.307], [2.093, 2.049, 5.313]]}}, "structure_relaxed_by_dft": {"cubic_cell_side_angstrom": 11.292, "positions_angstrom": {"Al": [[7.293, 5.256, 5.081], [0.362, 9.856, 2.433], [5.628, 5.945, 9.44], [2.404, 7.714, 1.225], [6.482, 8.957, 2.121]], "Mg": [[3.959, 10.226, 9.123], [3.78, 9.339, 6.314], [6.364, 2.842, 10.954]], "O": [[7.493, 4.265, 3.625], [0.632, 8.9, 6.354], [10.495, 9.862, 1.193], [6.288, 6.457, 4.338], [8.882, 5.86, 5.748], [6.971, 8.147, 5.875], [1.126, 5.825, 3.938], [6.563, 7.405, 9.213], [5.486, 0.824, 4.069], [6.175, 10.42, 1.12], [0.788, 1.142, 5.62], [3.196, 0.103, 11.088], [4.495, 7.753, 5.512], [9.416, 9.26, 5.94], [1.587, 3.557, 5.098], [0.203, 11.075, 7.851], [2.262, 6.942, 8.575], [8.266, 10.112, 11.07], [4.503, 5.712, 8.124], [3.503, 10.428, 4.758], [4.859, 5.813, 10.961], [9.446, 5.25, 10.908], [1.578, 10.926, 1.733], [3.514, 6.574, 1.819], [3.264, 9.261, 0.953], [8.071, 5.78, 1.757], [5.893, 7.626, 1.242], [10.633, 7.62, 4.326], [6.744, 4.569, 6.554], [7.782, 2.605, 7.929], [6.024, 9.982, 9.978], [2.52, 5.733, 6.269], [2.602, 9.986, 7.737], [7.284, 10.661, 5.492], [3.986, 0.915, 8.896], [9.26, 7.714, 0.276], [1.105, 8.109, 2.448], [6.618, 4.426, 9.359], [8.203, 9.052, 2.245], [7.691, 9.503, 7.926], [0.405, 2.417, 7.836], [1.536, 7.377, 11.091], [9.515, 4.986, 8.086], [5.85, 8.871, 3.743], [0.026, 3.951, 9.811], [5.7, 5.104, 2.07], [2.236, 4.281, 8.401], [9.644, 1.081, 6.737], [9.496, 3.515, 6.071], [5.138, 2.969, 7.849], [3.948, 0.07, 2.191], [11.2, 10.116, 4.066], [6.882, 0.919, 10.749], [1.972, 2.186, 9.991], [7.45, 1.915, 5.443], [4.476, 2.541, 11.022], [7.338, 3.429, 1.231], [0.664, 8.922, 9.102], [10.613, 6.193, 1.992], [5.034, 9.2, 7.882], [5.388, 0.646, 6.68], [11.253, 5.267, 6.3], [11.073, 6.548, 9.291], [3.058, 1.951, 6.628], [2.926, 1.604, 4.013]], "P": [[9.775, 4.957, 6.556], [5.818, 7.813, 4.845], [7.147, 4.577, 2.165], [6.852, 10.768, 11.095], [2.978, 10.726, 1.205]], "Si": [[6.565, 3.731, 7.895], [1.359, 5.11, 5.367], [6.392, 0.685, 5.384], [10.323, 5.181, 9.561], [1.091, 7.44, 9.575], [4.385, 1.634, 7.461], [9.084, 9.203, 0.923], [3.446, 1.623, 10.33], [4.97, 6.323, 1.177], [6.379, 8.892, 8.691], [1.204, 3.207, 8.999], [9.376, 6.245, 0.906], [2.949, 5.659, 7.856], [10.803, 9.021, 5.164], [3.938, 0.329, 3.847], [1.031, 9.7, 7.733], [8.558, 2.237, 6.566], [0.192, 6.899, 3.167], [11.243, 1.104, 7.007], [7.882, 9.424, 6.319], [2.097, 2.047, 5.316]]}}, "run_times": ["melt and quench on the learned potential PET-MAD-S 1.6 (with VASP's single points, to correct its pressure), 6 runs (96 to 102 atoms): 4,620 to 5,159 s each on 4 vCPUs (AMD EPYC).", "r²SCAN+rVV10 relaxation in VASP, 6 runs (96 to 102 atoms): 209 to 769 s each on 16 vCPUs (AMD EPYC, Intel Xeon).", "r²SCAN response to a field in VASP, 4 runs (98 to 102 atoms): 731 to 1,572 s each on 16 vCPUs (AMD EPYC, Intel Xeon).", "r²SCAN+rVV10 force constants in VASP, 4 runs (98 to 102 atoms): 478 to 1,197 s each on 16 vCPUs (AMD EPYC, Intel Xeon).", "r²SCAN+rVV10 elastic constants in VASP, 6 runs (96 to 102 atoms): 720 to 1,066 s each on 16 vCPUs (AMD EPYC, Intel Xeon).", "HSE06 levels in VASP, 4 runs (98 to 102 atoms): 119 to 147 s each on 16 vCPUs (AMD EPYC, Intel Xeon).", "r²SCAN optical spectrum in VASP, 4 runs (98 to 102 atoms): 397 to 749 s each on 16 vCPUs (AMD EPYC, Intel Xeon).", "r²SCAN response to a field in VASP (again, by damped steps, as the Born charges had missed their sum rule), 2 runs (99 to 102 atoms): 2,316 to 2,461 s each on 16 vCPUs (AMD EPYC)."]}